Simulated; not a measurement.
{"formula": "Cs3Ge2Br5Cl2", "space_group": "I4/mmm", "property": "effective masses", "method": {"name": "r²SCAN+rVV10 without spin–orbit coupling or phonons, as the bare bands' conductivity masses, averaged over each edge's carriers at 300 K", "program": "The DFT code and BoltzTraP2 26.3.1", "known_error": "In our tests against HSE06 with spin–orbit coupling, r²SCAN's mean masses were 8% off for the electrons of 12 semiconductors and 13% off for the holes of nine, which were mostly too light."}, "notes": ["A carrier's mass is the harmonic mean over directions.", "The distance to the next band is the least at one k-point, among the states within 0.1 eV of the edge.", "Values are capped at 50 mₑ. A heavier mass is only rough, and the interpolation's noise can make it far too light.", "Coordinates of k are in the reciprocal axes of the conventional cell."], "caution": "The crystal's structure or ground state is in some doubt; see the notes after the results.", "structure": {"cell": {"a": 5.469, "c": 28.035}, "sites": [["Cs", "2a", 0, 0, 0], ["Cs", "4e", 0, 0, 0.1849], ["Ge", "4e", 0, 0, 0.3987], ["Br", "2b", 0, 0, 0.5], ["Br", "8g", 0, 0.5, 0.0983], ["Cl", "4e", 0, 0, 0.3067]], "relaxed_in": "r²SCAN+rVV10", "starting_structure": "a calculated one from the Alexandria database"}, "values": {"electron_mass_mₑ": 0.24, "electron_masses_by_direction_mₑ": {"in the ab plane": 0.16, "along c": 17}, "electron_density_of_states_mass_mₑ": 0.87, "effective_density_of_conduction_states_at_300_K_per_cm3": 2e+19, "conduction_bottom_at": "zone-boundary point k = (0.5, 0.5, 0)", "distance_to_the_next_conduction_band_eV": 0.0, "hole_mass_mₑ": 0.14, "hole_masses_by_direction_mₑ": {"in the ab plane": 0.093, "along c": "over 50"}, "hole_density_of_states_mass_mₑ": 0.42, "effective_density_of_valence_states_at_300_K_per_cm3": 6.7e+18, "valence_top_at": "zone-boundary point k = (0.5, 0.5, 0)", "distance_to_the_next_valence_band_eV": 0.42}, "ground_state": {"method": "r²SCAN+rVV10", "program": "dft", "energy_above_hull_meV_per_atom": 24, "magnetic_order": "none"}, "notes_on_the_results": {"notes": ["Holes, whose edge lies at the zone-boundary point k = (0.5, 0.5, 0): 0.093 mₑ in the ab plane and over 22000 along c, with a harmonic mean of 0.14. Their density-of-states mass, with all bands and valleys, is 0.42 mₑ. At the edge's own wavevector, the next band lies 0.45 eV lower. Among the states within 0.1 eV of the edge, that vertical distance falls to about 0.42 eV.", "The remaining notes are on the crystal's structure and ground state.", "At its size, the gap in r²SCAN+rVV10 is typically 20 to 40% too narrow, by our tests, and can be under half the real one."]}, "run_times": {"this_property": ["r²SCAN+rVV10 single point with band energies, 2 runs (12 atoms, 25 k-points): 7 s (bands at 2 k-points) and 12 s (bands at 21 k-points) on 4 vCPUs (Intel Xeon).", "r²SCAN+rVV10 single point with band energies, 5 runs (12 atoms, 25 k-points): from 14 s (bands at 62 k-points) to 19 s (bands at 320 k-points) on 16 vCPUs (Intel Xeon), summing to 81 s.", "BoltzTraP2, band interpolation and Boltzmann transport (12 atoms, 6 bands, 457 irreducible k-points): 6 s on 4 vCPUs (Intel Xeon).", "Together these used 23 vCPU-minutes."]}}